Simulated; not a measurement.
{"formula": "Bi6SbO12", "space_group": "R-3", "property": "orbital make-up of the electronic states", "method": {"name": "r²SCAN, with Löwdin's projections of the states", "program": "our DFT code", "known_error": "In our tests on 61 crystals, our DFT code and VASP agreed within 0.05 eV on a centre and 1 point on a share nine times in ten, but another choice of orbitals often changes a share by 10 to 60% of itself, and typically moves a centre by 0.1 eV, or by 0.3 for an early metal's d and 0.7 for a metal's p."}, "notes": ["Our DFT code projects the states on free atoms' orbitals, made orthogonal by Löwdin's method, and our own script averages over energy, so counts and shares are approximate.", "A shell's centre is the mean energy of the middle 80% of its filled states, over all its element's atoms, and its marks are the means around their 10% and 90% points. Its count includes its share of the bonds, so a formally empty shell has one too.", "What a shell has below the lowest energy that is counted, as in the 2s bands of N, O and F, is left out, so its count can be short.", "Energies are from the Fermi level, and states are counted down to −12 eV, or −17 for Bi 6s and Sb 5s. A shell may have gaps between its marks, so its centre is a mean and needn't be a level. Weight in a distant band can pull a mark far out, and the centre too.", "Densities of states are of both spins, and are converged to about 5%, except beside narrow peaks and in dips. Those at the Fermi level are averaged over about 0.1 eV, so beside a steep edge they take in its tail.", "The rest of the states lies in shells that aren't named, such as most elements' outer s, or in no orbital, as between the atoms.", "These states are calculated without spin–orbit coupling, which would split Bi 6p and Sb 5p."], "values": {"filled_shells": {"Bi 6s": {"electrons_per_atom": 1.7, "centre_eV": -8.07, "lower_mark_eV": -10.0, "upper_mark_eV": -0.5}, "Bi 6p": {"electrons_per_atom": 1.3, "centre_eV": -3.68, "lower_mark_eV": -5.1, "upper_mark_eV": -1.4}, "Sb 5s": {"electrons_per_atom": 0.7, "centre_eV": -7.98, "lower_mark_eV": -9.8, "upper_mark_eV": -6.1}, "Sb 5p": {"electrons_per_atom": 1.1, "centre_eV": -4.68, "lower_mark_eV": -5.9, "upper_mark_eV": -2.8}, "O 2p": {"electrons_per_atom": 5.0, "centre_eV": -2.51, "lower_mark_eV": -5.8, "upper_mark_eV": -0.7}}, "states_at_the_fermi_level_per_eV_per_atom": 0.49, "mean_states_per_eV_per_atom_in_ranges_from_the_fermi_level": {"−1.5 to 0 eV": 0.74, "−0.3 to 0 eV": 0.75, "0 to 0.3 eV": 0.18, "0 to 1.5 eV": 0.035}, "shares_at_the_fermi_level_percent": {"O 2p": 72, "Bi 6s": 18, "Bi 6p": 7, "the rest": 2}, "states_at_the_fermi_level_per_eV_per_atom_of_its_element": {"Bi 6s": 0.29, "Bi 6p": 0.11, "Sb 5s": 0.002, "Sb 5p": 0.014, "O 2p": 0.56}}, "structure": {"cell": {"a": 10.328, "c": 9.416}, "sites": [["Bi", "18f", 0.0469, 0.2425, 0.66], ["Sb", "3a", 0, 0, 0], ["O", "18f", 0.0388, 0.2046, 0.3882], ["O", "18f", 0.045, 0.1802, 0.8843]], "relaxed_in": "r²SCAN", "starting_structure": "a calculated one from the Alexandria database"}, "ground_state": {"method": "r²SCAN", "program": "our DFT code", "energy_above_hull_meV_per_atom": 56, "magnetic_order": "none"}, "notes_on_the_results": {"notes": ["Within 1.5 eV of the Fermi level the density of states, per eV and atom and averaged over about 0.1 eV, is highest (1.37) at −1.25 eV. It stays above half of that from −2.43 to −1.02 eV, which reaches beyond those 1.5 eV. Within 1.5 eV of the Fermi level it is lowest (0.000) at the upper end of that range.", "The remaining notes are on the crystal's structure and ground state.", "The ground state's Fermi level lies about 0.1 eV below a gap of about 3.0 eV, with 1 hole between them for every 19 atoms."]}, "run_times": {"this_property": ["Our DFT code, r²SCAN single point with density of states (19 atoms, 6×6×6 k-mesh, 10×10×10 k-mesh for the density of states): 37 s on 16 vCPUs (AMD EPYC)."]}}